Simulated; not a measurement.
{"formula": "CaUMo4O16", "space_group": "P2/c", "property": "spin–orbit splittings at the band edges", "method": {"name": "r²SCAN with spin–orbit coupling", "program": "dft", "known_error": "In our tests on 11 semiconductors with no atom heavier than tellurium, r²SCAN's split-off energies were typically 5% under the measured ones (in Carrier and Wei, arXiv:cond-mat/0403409), while its gaps are usually too narrow, and its spin splittings have had only one test against measurement (Sakano et al., arXiv:1205.3005)."}, "notes": ["The bands, and so the gap, were made self-consistent with spin–orbit coupling, with no atom moved.", "The crystal has an inversion, which with time reversal keeps every level twofold, so no band's spins are split.", "Coordinates of k are in the reciprocal axes of the conventional cell.", "The remaining notes are on the crystal's structure and ground state.", "Where empty 5f levels set the gap, that in r²SCAN can be far narrower than a hybrid functional's, and we haven't tested it against measurement.", "With spin–orbit coupling a gap in r²SCAN is usually too narrow, so it needn't be nearer the real one than the gap without."], "caution": "The crystal's structure or ground state is in some doubt; see the notes after the results.", "values": {"r²SCAN_gap_without_the_coupling_eV": 2.43, "r²SCAN_gap_with_the_coupling_eV": 2.16, "valence_top_at": "zone-boundary point k = (0, 0.5, 0)", "conduction_bottom_at": "near k = (0.33, 0.33, 0.08)", "valence_spin_splitting_meV": 0, "valence_spin_splitting_coefficient_α_eV_Å": 0, "conduction_spin_splitting_meV": 0, "conduction_spin_splitting_coefficient_α_eV_Å": 0}, "structure": {"cell": {"a": 8.24, "b": 6.687, "c": 14.043, "beta": 125.47}, "sites": [["Ca", "2e", 0, 0.2005, 0.25], ["U", "2f", 0.5, 0.2015, 0.25], ["Mo", "4g", 0.1998, 0.3297, 0.9036], ["Mo", "4g", 0.2972, 0.3302, 0.5927], ["O", "2e", 0, 0.5655, 0.25], ["O", "2f", 0.5, 0.5603, 0.25], ["O", "4g", 0.0949, 0.3443, 0.5979], ["O", "4g", 0.136, 0.0816, 0.8754], ["O", "4g", 0.1866, 0.3515, 0.4376], ["O", "4g", 0.2836, 0.2007, 0.2523], ["O", "4g", 0.3132, 0.3507, 0.0661], ["O", "4g", 0.371, 0.0783, 0.6277], ["O", "4g", 0.4065, 0.3477, 0.9026]], "relaxed_in": "r²SCAN", "starting_structure": "a measured one from the Crystallography Open Database"}, "ground_state": {"method": "r²SCAN", "program": "dft", "energy_above_hull_meV_per_atom": 0, "magnetic_order": "none"}, "notes_on_the_results": {"notes": ["Without the coupling, the conduction edge at the zone-boundary point k = (0, 0.5, 0) has three levels within 27 meV. With it, the second pair of levels there lies 7.0 meV higher than the first, and the third 61 meV higher. The closest fit to one threefold level has a split-off energy of 53 meV, with the reverse of the coupling's sign in p orbitals. That doesn't count as a value, since they may be unrelated f levels of U.", "Without the coupling, the valence edge isn't a threefold level that lies clear of the other bands, so it gets no split-off energy.", "The remaining notes are on the crystal's structure and ground state.", "The ground state's band edges weren't searched for again with spin–orbit coupling, so its gap with that may be too wide."]}, "run_times": {"this_property": ["r²SCAN+SOC single point with band energies (44 atoms, 18 k-points, with a search for the band edges over many further k-points): 46 s on 16 vCPUs (AMD EPYC)."]}}